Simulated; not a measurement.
{"formula": "RbBr", "space_group": "Fm-3m", "property": "the elastic constants, and the bulk, shear and Young's moduli, in HSE06+D3", "method": {"name": "small strains in HSE06, starting from the crystal as relaxed in HSE06+D3", "program": "dft", "run_in": "HSE06+D3", "as_run": ["The DFT code strained the relaxed crystal in HSE06+D3. Its stresses are corrected for a coarse k-mesh by runs of r²SCAN+rVV10."], "in_general": "The crystal is relaxed in HSE06, with D3 dispersion if its ground state is in HSE06+D3 or has layers, chains or molecules, and strained slightly along each independent direction, in its magnetic order. Each cell's atoms are relaxed on a coarse k-mesh, and r²SCAN's change of stress on a fine one corrects for that, except in magnetic, correlated or nearly gapless insulators. The moduli are Hill's means at 0 K. The DFT code relaxes the crystal and each strained cell's atoms, and gives the stresses. Our own scripts combine them and fit the constants."}, "notes": ["The DFT code strained the relaxed crystal in HSE06+D3. Its stresses are corrected for a coarse k-mesh by runs of r²SCAN+rVV10."], "caution": "Some of these results are doubtful; see the notes after them.", "values": {"bulk_modulus_in_HSE06+D3_in_GPa": 16, "shear_modulus_in_HSE06+D3_in_GPa": 7, "Young's_modulus_in_HSE06+D3_in_GPa": 19}, "structure": {"cell": {"a": 6.788}, "sites": [["Rb", "4a", 0, 0, 0], ["Br", "4b", 0.5, 0.5, 0.5]], "relaxed_in": "HSE06+D3", "starting_structure": "a measured one from the Crystallography Open Database"}, "notes_on_the_results": {"notes": ["Elastic constants in GPa (atoms relaxed under strains of about 1%): C₁₁ = 41.6, C₁₂ = 3.1, C₄₄ = 3.4.", "A polycrystal, by Hill's mean: bulk modulus 15.9 GPa, shear modulus 7.4 GPa, Young's modulus 19.3 GPa, Poisson's ratio 0.30. The crystal is so anisotropic that the mean is only a rough guide, since Reuss's and Voigt's bounds put the shear modulus between 5.1 and 9.7 GPa.", "Held at the hybrid's lattice and not its own, and with its atoms relaxed, r²SCAN+rVV10 gives a bulk modulus of 17.9 GPa and a shear modulus of 7.7 GPa."]}, "run_times": {"this_calculation": ["r²SCAN+rVV10 relaxation in a fixed cell for the elastic constants, 3 runs (2 atoms, 6×6×6 k-mesh, 1 step): 3 to 6 s each on 4 vCPUs (Intel Xeon), summing to 14 s.", "HSE06+D3 relaxation in a fixed cell for the elastic constants, 2 runs (2 atoms, 4×4×4 k-mesh, 1 step): 3 s each on 16 vCPUs (Intel Xeon).", "r²SCAN+rVV10 single point for the elastic constants, 4 runs (2 atoms): from 3 s (4×4×4 k-mesh) to 4 s (6×6×6 k-mesh) on 4 vCPUs (Intel Xeon), summing to 13 s.", "Together these used 3.4 vCPU-minutes."]}}